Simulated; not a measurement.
{"fragment": "CN", "formula": "CN", "face": "hexagonal MoSi₂(10-11)", "about": "Part of a network of reactions for the thermal atomic layer deposition of MoSi2 on itself. The slab was cut from the crystal at rev-vdW-DF2's lattice (a = 4.612, c = 6.600 Å), and is 6.8 Å thick, with its lowest 45% of atoms held and Si outermost. In rev-vdW-DF2 it had the lowest surface energy, by only 0.7%, of 24 endings of 6 low-index faces that aren't polar, each in its smallest cell, at chemical potentials midway between those of the film's equilibria with its two neighbouring solids. In rev-vdW-DF2's tests of this slab with Cl, CO and an adatom, a finer k-mesh than the energies' moved an energy of adsorption by up to 0.02 eV (1.5%), a wider cell (where the site was the same) by 0.02 eV (1.3%), and more held layers by 0.03 eV (2.0%), where the percentages are of those energies' mean size. The solid MoSi2 of a cycle's reactions is the usual form, against which this one's static energy is +0.028 eV an atom in rev-vdW-DF2. The film is taken to be this form of the crystal, though it may grow in another, or be amorphous.", "method": "Plane-wave PAW DFT. rev-vdW-DF2 made the structures and vibrations, from starts that learned potentials proposed, and r²SCAN+rVV10, optB88-vdW and RPBE are single points on those structures. optB88-vdW is close kin to rev-vdW-DF2, so their agreement shows little, and RPBE has no dispersion, so it binds large fragments too weakly. A star marks what is adsorbed. Each fragment is alone in its cell on a clean face, where a film that grows is crowded and rough. Energies are electronic, with no zero-point energy unless they say so. The slab is Mo18Si42, with its lowest 27 atoms held, in a cell of 1.07 nm² by 22.5 Å, with a dipole correction. Its k-mesh is 2×2 shifted for structures and 3×3 for energies, which are extrapolated from a Gaussian smearing of 0.2 eV. Each energy had a search for lower electronic states. rev-vdW-DF2's also tested for a magnet, and the other methods have spin only where it found one. Free molecules and solids were relaxed in rev-vdW-DF2 too, in cells and meshes of their own, and each method has one cutoff for them and the slab. Atoms count as bonded within 1.22 times the sum of their covalent radii plus 0.1 Å, and hollows of different stacking aren't told apart. Wavenumbers are with the slab held still, so by the reduced mass the stretch of a bond to one of its atoms is too low, by up to about half where that atom is much the lighter.", "search": "The learned potential PET-MAD relaxed 40 starts, which were made by docking it at random sites. It then tried 16 changes to the lowest. Another learned potential relaxed 48 more starts. DFT relaxed 3 of the proposed structures.", "known_errors": ["Against 9 binding energies of H, O and small molecules on Ru, Rh and Ir, derived from measurements, the mean absolute error was 0.33 eV (29% of the mean size) in rev-vdW-DF2, 0.49 (43%) in r²SCAN+rVV10, 0.33 (29%) in optB88-vdW and 0.29 (25%) in RPBE. In rev-vdW-DF2, all of them were too strong. RPBE's error is mostly that of NH₃ and two alkanes, which it binds too weakly or not at all. In rev-vdW-DF2, 7 differences between them of over 0.2 eV (0.61 on average) were 25% off, and 100% had the right sign. So rev-vdW-DF2 missed our pass mark (0.2 eV and 25%, with differences under 50% off and 85% right in sign). Trends between faces are barely tested. No measured case had a halogen, a precursor or a large ligand, or was on Mo or a compound.", "A random 75 early fragments were searched again, about three times as hard and from another seed. In rev-vdW-DF2 that found a state over 0.1 eV lower (3% of a mean formation energy) in 6 of them, by at most 0.8 eV. The larger ones among them had had about 50 to 65 starts on PET-MAD, where later ones have 112."], "formation_energy_eV": {"reaction": "CH4(g) + NH3(g) → CN* + 3.5 H2(g)", "rev-vdW-DF2": 1.9, "r²SCAN+rVV10": 2.13, "optB88-vdW": 1.79, "RPBE": 2.49, "range": "0.70 eV, 34% of their mean size (0.34 eV without RPBE)", "signs": "agree"}, "in_rev-vdW-DF2": {"bonded": "C to 1 Mo and 1 Si; N to 1 Si", "bonds_to_the_slab_Å": {"C1–Mo(s)": [2.04], "C1–Si(s)": [2.4], "N2–Si(s)": [1.85]}, "own_bonds_Å": {"C1–N2": 1.21}, "bader_charge_e": -1.01, "bader_charges_e": {"C1": 0.55, "N2": -1.56}, "work_function_eV": {"clean": 5.07, "with_it": 5.08}, "d_band_centre_of_the_bonded_atoms_when_clean_eV": -0.1, "largest_move_of_a_slab_atom_Å": 0.99, "poses_and_their_eV_above_it_on_the_structures_mesh": [["C to 1 Mo and 1 Si; N to 1 Si", 0.0], ["C to 2 Mo; N to 1 Mo and 1 Si", 0.27], ["C to 1 Mo and 2 Si; N to 1 Mo and 1 Si", 0.3]], "structure_Å": "C1 0.00 0.00 0.55; N2 -0.73 -0.50 1.37; Mo(s) 0.78 0.73 -1.19; Si(s) -2.20 -0.94 0.35"}, "notes_on_the_results": {"doubts": ["It moves an atom of the slab by 0.99 Å, so it doesn't simply lie on the face as that was cut."]}, "run_times": ["a search for a fragment's poses with the learned potential PET-MAD (62 atoms): 86 s on 16 vCPUs (Intel Xeon).", "relaxations with a learned potential, and not DFT (62 atoms): 5 s on one shared H100.", "rev-vdW-DF2 relaxation of a slab, 4 runs (60 to 62 atoms): 35 to 79 s each on 16 vCPUs (Intel Xeon).", "rev-vdW-DF2 single point on a slab, with a search for lower electronic states, 3 runs (60 to 62 atoms): 17 to 268 s each on 16 vCPUs (AMD EPYC, Intel Xeon).", "r²SCAN+rVV10 single point on a slab, with a search for lower electronic states, 2 runs (60 to 62 atoms): 61 to 115 s each on 16 vCPUs (AMD EPYC, Intel Xeon).", "optB88-vdW single point on a slab, with a search for lower electronic states, 2 runs (60 to 62 atoms): 23 to 101 s each on 16 vCPUs (AMD EPYC, Intel Xeon).", "RPBE single point on a slab, with a search for lower electronic states, 2 runs (60 to 62 atoms): 28 to 34 s each on 16 vCPUs (Intel Xeon).", "rev-vdW-DF2 force constants of an adsorbate by finite differences in the DFT code (62 atoms): 280 s on 16 vCPUs (Intel Xeon)."]}